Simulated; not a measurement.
{"formula": "C16H32CoN2O16P4", "space_group": "P-1", "property": "magnetic ordering temperature, exchange couplings and magnons", "method": {"name": "r²SCAN+rVV10 fit to collinear orders' energies, with a classical Monte Carlo", "program": "The DFT code and UppASD 6.0.2", "known_error": "On insulators in our tests, it came within a quarter of the measured ordering temperature for 8 of 17, and was mostly too high."}, "notes": ["These values belong to the calculated collinear order, which may well not be the real one, and another order would have others.", "The couplings are from the energies of collinear orders, with the relaxed crystal held. 14 runs were made, in cells of up to 142 atoms. The k-meshes have 8 to 12 points.", "The model leaves out anisotropy, which can hold a collinear order against a small gain.", "The Curie–Weiss temperature is much rougher than an ordering temperature, and can have the wrong sign where couplings compete.", "A coupling's neighbours are the number of such pairs that an atom of its first site has, on average.", "With the same couplings, quantum spins S would have mean-field and Curie–Weiss temperatures (S + 1)/S times as large as these classical ones.", "The remaining notes are on the crystal's structure and ground state.", "Without a U, the gap in r²SCAN+rVV10 of a compound with moments on an open d shell can be several times too narrow.", "r²SCAN+rVV10 can choose the wrong magnetic order, or give one to a crystal that really has none."], "caution": "Some of these results are doubtful; see the notes after them.", "structure": {"cell": {"a": 7.378, "b": 7.349, "c": 12.944, "alpha": 89.4, "beta": 100.2, "gamma": 104.65}, "sites": [["N", "2i", 0.1703, 0.2399, 0.7728], ["H", "2i", 0.0372, 0.3475, 0.3198], ["H", "2i", 0.1147, 0.1273, 0.8156], ["H", "2i", 0.0881, 0.5018, 0.1303], ["H", "2i", 0.1623, 0.3612, 0.8112], ["H", "2i", 0.1768, 0.9723, 0.2899], ["H", "2i", 0.2133, 0.8442, 0.6163], ["H", "2i", 0.1838, 0.5349, 0.4039], ["H", "2i", 0.2498, 0.3436, 0.0492], ["H", "2i", 0.2633, 0.3329, 0.3857], ["H", "2i", 0.3119, 0.2395, 0.7778], ["H", "2i", 0.3592, 1.0147, 0.4733], ["H", "2i", 0.3699, 0.2108, 0.0203], ["H", "2i", 0.3745, 0.525, 0.6851], ["H", "2i", 0.3839, 0.5362, 0.5505], ["H", "2i", 0.4356, 0.9474, 0.8074], ["H", "2i", 0.4567, 0.3557, 0.6245], ["Co", "1a", 0, 0, 0], ["C", "2i", 0.0498, 0.2909, 0.4833], ["C", "2i", 0.0652, 0.2194, 0.6652], ["C", "2i", 0.1171, 0.8987, 0.3539], ["C", "2i", 0.135, 0.8258, 0.5362], ["C", "2i", 0.1379, 0.3816, 0.3936], ["C", "2i", 0.1525, 0.3167, 0.5867], ["C", "2i", 0.2178, 0.9202, 0.4561], ["C", "2i", 0.3518, 0.4398, 0.613], ["P", "2i", 0.2234, 0.7575, 0.8824], ["P", "2i", 0.2997, 0.7618, 0.1107], ["O", "2i", 0.1043, 0.8962, 0.8806], ["O", "2i", 0.116, 0.5545, 0.8638], ["O", "2i", 0.1396, 0.8536, 0.1072], ["O", "2i", 0.2306, 0.5444, 0.1249], ["O", "2i", 0.2433, 0.2312, 0.0077], ["O", "2i", 0.3644, 0.7791, 0.9963], ["O", "2i", 0.3697, 0.8068, 0.8068], ["O", "2i", 0.4795, 0.8421, 0.1878]], "relaxed_in": "r²SCAN+rVV10", "starting_structure": "a measured one from the Crystallography Open Database"}, "values": {"curie_temperature_K": null, "mean_field_temperature_K": null, "curie_weiss_temperature_K": -0.27, "model_keeps_the_order": false, "magnon_bandwidth_meV": null, "mean_spins_with_what_they_induce_μB": {"Co": 3.0}, "chief_couplings": [{"pair": "Co–Co", "distance_Å": 7.35, "neighbours": 2, "J_meV": -0.03}, {"pair": "Co–Co", "distance_Å": 7.38, "neighbours": 2, "J_meV": 0.0}, {"pair": "Co–Co", "distance_Å": 9.0, "neighbours": 2, "J_meV": 0.0}]}, "ground_state": {"method": "r²SCAN+rVV10", "program": "dft", "energy_above_hull_meV_per_atom": 70, "magnetic_order": "ferromagnetic", "kind_of_order_is_decided_in_this_method": false}, "notes_on_the_results": {"notes": ["They are fitted to E = −Σ J e·e over pairs of unit vectors, so a positive J favours parallel spins. There are 4 couplings, out to 12.9 Å, which take in those of longer bonds. Of the couplings, 1 is too small to tell from none, and taken as none. The fit misses the energies by 0.00 meV per spin, where those energies span 0.07 meV per spin. One of the orders lies 0.07 meV per spin below the calculated order.", "All of one atom's couplings add up to: Co −0.07 meV.", "Cooled in UppASD, the model ends in a spiral or canted state, 0.07 meV per spin below this order. In that state the Co–Co pairs at 7.35 Å that are parallel in this order have a mean cosine of −1.00, and the Co–Co pairs at 7.38 Å that are parallel in this order have a mean cosine of −1.00.", "In a classical Monte Carlo (UppASD) the cooled state orders at 0.03 K, against 0.25 K in mean field. Since that state isn't the collinear order that was calculated, neither of its temperatures is given as a value. In two directions or three the order has next to no stiffness against a slow twist, since its couplings are weak there, or cancel. The Monte Carlo's figure then rests on what little holds the order together, and on the shape of the sample that was simulated, so it isn't given as a value. Whether and where the real crystal orders would also depend on quantum fluctuations and on the anisotropy, which is left out.", "The remaining notes are on the crystal's structure and ground state.", "The magnetic order is undecided, since the lowest states are too close to rank with confidence. The spins lie 7.3 Å or more apart and hardly couple, so they would be paramagnetic at all but the lowest temperatures."]}, "run_times": {"this_property": ["r²SCAN+rVV10 single point, 14 runs (142 atoms, spin-polarised): from 35 s (9 k-points) to 80 s (12 k-points) on 16 vCPUs (Intel Xeon), summing to 13 min.", "UppASD, classical Heisenberg Monte Carlo temperature scan with the model's ground state (1 spin and 3 couplings per cell, supercells of some thousands of spins): 33 s on 16 vCPUs (AMD EPYC).", "Together these used 3.7 vCPU-hours."]}}